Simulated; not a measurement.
{"formula": "YbPd2Ge2", "space_group": "I4/mmm", "property": "electric field gradients and quadrupole couplings", "method": {"name": "r²SCAN", "program": "our DFT code", "known_error": "In our tests on 74 crystals, 83 quadrupole couplings of various elements lay typically 10% from the measured ones, and within 25% four times in five, though small ones can be far off."}, "notes": ["The gradients are for atoms at rest. Vzz is the tensor's principal value of largest size. A coupling is the size of eQVzz/h, for the isotope's tabulated quadrupole moment Q (Stone, IAEA, INDC(NDS)-0833, 2021).", "Spin–orbit coupling is left out, which can move the gradients at and beside Yb. In our tests it moved some heavy elements' by next to nothing, and Bi's in Bi₂Se₃ by over half.", "The gradient at Pd is what is left of large parts that cancel. In our repeats of gradients over 0.3 × 10²¹ V/m² that passed our other checks, our DFT code's and VASP's sizes differed by over a quarter at 3 of 36 sites of Pd and 12 of 55 of Pt.", "The remaining notes are on the crystal's structure and ground state.", "r²SCAN binds trivalent Yb too weakly, by about 0.6 eV for each Yb atom beyond its usual error, and divalent YbCl₂ by 0.4, in our tests against measurement. It also puts Yb's filled 4f levels too high, which narrows the gap of a compound of divalent Yb or closes it."], "caution": "Some of these results are doubtful; see the notes after them.", "values": {"sites": {"Yb": {"Vzz_1e21_V_per_m2": null}, "Pd": {"Vzz_1e21_V_per_m2": 1.46, "asymmetry": 0.0, "isotope": "105Pd", "quadrupole_coupling_size_MHz": 23.2, "highest_NQR_line_MHz": 6.97}, "Ge": {"Vzz_1e21_V_per_m2": 4.26, "asymmetry": 0.0, "Vzz_axis": "along c (towards a neighbouring Ge)", "isotope": "73Ge", "quadrupole_coupling_size_MHz": 20.2, "highest_NQR_line_MHz": 3.36}}}, "structure": {"cell": {"a": 4.245, "c": 10.173}, "sites": [["Yb", "2a", 0, 0, 0], ["Pd", "4d", 0, 0.5, 0.25], ["Ge", "4e", 0, 0, 0.3796]], "relaxed_in": "r²SCAN", "starting_structure": "a calculated one from the Materials Project"}, "ground_state": {"method": "r²SCAN", "program": "our DFT code", "energy_above_hull_meV_per_atom": 0, "magnetic_order": "none"}, "notes_on_the_results": {"notes": ["In 10²¹ V/m², Vzz comes out as −2.09 (asymmetry 0.00) at Yb. That isn't given as a value, since the f shell may be partly filled, and this calculation can't be relied on for which of its orbitals are filled.", "By Löwdin's projections, Ge's p orbital along the axis of Vzz holds 0.87 electrons, and the two across it 1.03 each on average. These counts move charge from anions to cations, so they compare only between sites with like neighbours, and to about 0.03 electron. In our tests an imbalance of under 0.2 electron followed the gradient poorly.", "At Pd, a coarser mesh of k-points may change the gradient by up to a quarter, or by 0.04 × 10²¹ V/m² where it is small.", "The remaining notes are on the crystal's structure and ground state.", "Spin–orbit coupling takes the ground state's density of states at the Fermi level from 0.83 to 1.36 per eV per atom. So large a change may come from a sharp peak, and is then unreliable."]}, "run_times": {"this_property": ["Our DFT code, r²SCAN single point with electric field gradients, 2 runs (5 atoms): 24 s (2,025 k-points) and 45 s (4,608 k-points) on 4 vCPUs (AMD EPYC).", "Our DFT code, r²SCAN single point (5 atoms, 972 k-points): 18 s on 4 vCPUs (AMD EPYC).", "Together these used 5.8 vCPU-minutes."]}}